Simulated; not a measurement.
{"formula": "AuScO2", "space_group": "P6_3/mmc", "property": "Bader charges", "method": {"name": "r²SCAN, with Bader's analysis of the density", "program": "our DFT code", "known_error": "In our tests on over 100 crystals, our DFT code's and VASP's mean charges of an element differed by 0.01 e in the median, and by about 0.3 e at most, in perchlorates, where our DFT code's match a calculation with all the electrons."}, "notes": ["A Bader charge is not an oxidation state: in a salt it's usually smaller, and in an alloy it also counts how the atoms share the space.", "Our own script averages the atoms' charges, and gives any maximum of the density on a bond between two like atoms of a non-metal or metalloid to those atoms.", "The values leave out spin–orbit coupling.", "The remaining notes are on the crystal's structure and ground state.", "In our tests on compounds of Rh, Ir, Pd, Pt or Au with oxygen or a halogen, the gap in r²SCAN was typically 30 to 50% narrower than HSE06's, which may itself be too wide.", "With spin–orbit coupling a gap in r²SCAN is usually too narrow, so it needn't be nearer the real one than the gap without."], "values": {"mean_charges_e": {"Au": 0.42, "Sc": 2.1, "O": -1.26}, "mean_basin_volumes_Å3": {"Au": 21.6, "Sc": 8.4, "O": 12.6}}, "structure": {"cell": {"a": 3.236, "c": 12.168}, "sites": [["Au", "2c", "1/3", "2/3", 0.25], ["Sc", "2a", 0, 0, 0], ["O", "4f", "1/3", "2/3", 0.082]], "relaxed_in": "r²SCAN", "starting_structure": "a calculated one from the Materials Project"}, "ground_state": {"method": "r²SCAN", "program": "our DFT code", "energy_above_hull_meV_per_atom": 17, "magnetic_order": "none"}, "run_times": {"this_property": ["Our DFT code, r²SCAN single point with Bader charges (8 atoms, 432 k-points): 7 s on 4 vCPUs (AMD EPYC)."]}}